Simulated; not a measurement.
{"formula": "Zr3Co4Ga2", "space_group": "C2/m", "property": "magnetic moments under pressure", "method": {"name": "r²SCAN, from cells of slightly less and more volume with the shape and atoms relaxed, at 0 K", "program": "dft", "known_error": "In our tests of r²SCAN on three strongly magnetic metals, the net moment's fall with pressure was within 12% of the measured one in two of them, but three times too small in YFe₂, and in 29 crystals whose d ln m/d ln V was 1 or more, another meta-GGA found no magnetic order in half, and typically differed by a factor of two in the rest."}, "notes": ["The remaining notes are on the crystal's structure and ground state.", "r²SCAN puts the magnetic metals Cr, Fe and Co too low in energy beside many of their compounds, so one that has been made can seem unstable, most of all where that element is among its competing phases.", "r²SCAN can give a metal moments that are too large, or that the real one lacks, and can choose the wrong order."], "values": {"log_moment_slope_with_log_volume": 4.66, "hydrostatic_bulk_modulus_GPa": 124}, "structure": {"cell": {"a": 9.029, "b": 4.045, "c": 7.711, "beta": 95.74}, "sites": [["Zr", "2a", 0, 0, 0], ["Zr", "4i", 0.3702, 0, 0.6227], ["Co", "4i", 0.075, 0, 0.6244], ["Co", "4i", 0.27, 0, 0.9146], ["Ga", "4i", 0.3228, 0, 0.2261]], "relaxed_in": "r²SCAN", "starting_structure": "a calculated one from the Alexandria database"}, "ground_state": {"method": "r²SCAN", "program": "dft", "energy_above_hull_meV_per_atom": 147, "magnetic_order": "antiferromagnetic"}, "notes_on_the_results": {"notes": ["With 2% less and more volume (steps of 0.02 in ln V), and the shape and atoms relaxed, in the same magnetic order, the pressure changes by +2.54 and −2.43 GPa, which is a bulk modulus of 124 GPa. Each 1% of volume changes a by 0.54%, b by 0.21% and c by 0.24%, and the angles too.", "The integral of the spin density's size, which is 0.60 μB per atom, changes by −10.34% when squeezed and by +8.28% when stretched, so d ln m/d ln V is 4.66."]}, "run_times": {"this_property": ["r²SCAN relaxation in a fixed cell, 9 runs (18 atoms, 384 k-points, spin-polarised): from 49 s (2 steps) to 5.2 min (4 steps) on 16 vCPUs, summing to 25 min."]}}